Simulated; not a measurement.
{"formula": "Pt8Ga3Ge", "space_group": "Pm", "property": "electric field gradients and quadrupole couplings", "method": {"name": "r²SCAN", "program": "dft", "known_error": "These runs use's own PAW data, which differ from the ground state's."}, "notes": ["The gradients are for atoms at rest. Vzz is the tensor's principal value of largest size. A coupling is the size of eQVzz/h, for the isotope's tabulated quadrupole moment Q (Stone, IAEA, INDC(NDS)-0833, 2021). A site's number counts its element's sites in the structure's order.", "Spin–orbit coupling is left out, which can move the gradients at and beside Pt. In our tests it moved some heavy elements' by next to nothing, and Bi's in Bi₂Se₃ by over half."], "caution": "Some of these results are doubtful; see the notes after them.", "structure": {"cell": {"a": 5.608, "b": 4.052, "c": 7.931, "beta": 90.56}, "sites": [["Pt", "1a", 0, 0, 0], ["Pt", "1a", 0.1042, 0, 0.3778], ["Pt", "1a", 0.4926, 0, 0.1145], ["Pt", "1a", 0.6124, 0, 0.7403], ["Pt", "1b", 0.3095, 0.5, 0.8819], ["Pt", "1b", 0.4042, 0.5, 0.5116], ["Pt", "1b", 0.7972, 0.5, 0.2365], ["Pt", "1b", 0.9056, 0.5, 0.6105], ["Ga", "1a", 0.166, 0, 0.6959], ["Ga", "1a", 0.6568, 0, 0.418], ["Ga", "1b", 0.2475, 0.5, 0.2042], ["Ge", "1b", 0.7508, 0.5, 0.9171]], "relaxed_in": "r²SCAN", "starting_structure": "a calculated one from the Materials Project"}, "values": {"sites": {"Pt1": {"Vzz_1e21_V_per_m2": -7.98, "asymmetry": 0.78, "Vzz_axis": "at 68° to its shortest bond (to Ge)"}, "Pt2": {"Vzz_1e21_V_per_m2": 6.23, "asymmetry": 0.91, "Vzz_axis": "at 14° to its shortest bond (to Ga)"}, "Pt3": {"Vzz_1e21_V_per_m2": -10.3, "asymmetry": 0.31, "Vzz_axis": "at 73° to its shortest bond (to Ga)"}, "Pt4": {"Vzz_1e21_V_per_m2": 4.51, "asymmetry": 0.33, "Vzz_axis": "at 21° to its shortest bond (to Ga)"}, "Pt5": {"Vzz_1e21_V_per_m2": 12.1, "asymmetry": 0.36, "Vzz_axis": "towards a neighbouring Ge"}, "Pt6": {"Vzz_1e21_V_per_m2": -9.08, "asymmetry": 0.13, "Vzz_axis": "at 41° to its shortest bond (to Ga)"}, "Pt7": {"Vzz_1e21_V_per_m2": 8.12, "asymmetry": 0.86, "Vzz_axis": "at 38° to its shortest bond (to Ga)"}, "Pt8": {"Vzz_1e21_V_per_m2": -8.54, "asymmetry": 0.49, "Vzz_axis": "at 64° to its shortest bond (to Ga)"}, "Ga1": {"Vzz_1e21_V_per_m2": 4.1, "asymmetry": 0.85, "isotope": "69Ga", "quadrupole_coupling_size_MHz": 17.0, "highest_NQR_line_MHz": 9.44}, "Ga2": {"Vzz_1e21_V_per_m2": 4.02, "asymmetry": 0.8, "isotope": "69Ga", "quadrupole_coupling_size_MHz": 16.6, "highest_NQR_line_MHz": 9.14}, "Ga3": {"Vzz_1e21_V_per_m2": 5.21, "asymmetry": 0.32, "isotope": "69Ga", "quadrupole_coupling_size_MHz": 21.5, "highest_NQR_line_MHz": 10.9}, "Ge": {"Vzz_1e21_V_per_m2": 5.38, "asymmetry": 0.53, "isotope": "73Ge", "quadrupole_coupling_size_MHz": 25.5, "highest_NQR_line_MHz": 4.15}}}, "ground_state": {"method": "r²SCAN", "program": "dft", "energy_above_hull_meV_per_atom": 28, "magnetic_order": "none"}, "notes_on_the_results": {"notes": ["By Löwdin's projections in the DFT code, Pt3's d orbitals hold 9.08 electrons, and dxy + dx²−y² − (dxz + dyz)/2 − dz² is +0.01, with z along the axis of Vzz; Pt5's d orbitals hold 9.04 electrons, and dxy + dx²−y² − (dxz + dyz)/2 − dz² is +0.05, with z along the axis of Vzz; Pt6's d orbitals hold 9.07 electrons, and dxy + dx²−y² − (dxz + dyz)/2 − dz² is +0.02, with z along the axis of Vzz. These counts move charge from anions to cations, so they compare only between sites with like neighbours, and to about 0.03 electron. A positive imbalance makes Vzz more positive, but uneven p orbitals, which aren't counted, often outweigh it.", "The gradient at Pt1, Pt2, Pt3, Pt4, Pt5, Pt6, Pt7 and Pt8 is what is left of large parts that cancel.", "At Ga1, Ga2, Ga3 and Ge, a coarser mesh of k-points may change the gradient by up to a quarter, or by 0.04 × 10²¹ V/m² where it is small.", "We haven't compared a gradient at Pt1, Pt2, Pt3, Pt4, Pt5, Pt6, Pt7 and Pt8 with measurement, so the known error doesn't cover it.", "Where the asymmetry is near 1, Vzz's sign and axis say little."]}, "run_times": {"this_property": ["r²SCAN single point with electric field gradients (12 atoms, 1,008 k-points): 39 s on 16 vCPUs (Intel Xeon).", "r²SCAN single point with electric field gradients on a coarser k-mesh as a check (12 atoms, 500 k-points): 2.9 min on 4 vCPUs (Intel Xeon).", "r²SCAN single point (12 atoms, 500 k-points): 29 s on 16 vCPUs (AMD EPYC).", "Together these used 30 vCPU-minutes."]}}